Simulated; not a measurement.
{"formula": "Ca3Cu2Ni(PO4)4", "space_group": "P2_1", "property": "relaxed structure and formation energy", "method": {"name": "r²SCAN+U (U = 2.4 eV on Ni)", "program": "dft", "known_error": "On oxides and halides with a U in our tests, it missed measured formation enthalpies by 0.03 eV per atom and volumes by 1% on average. Its competing phases and elements may have used any of our builds. Put on one zero, their energies agreed within 0.13 meV per atom in nine of ten, but about one magnetic run in fifty ended in another state."}, "notes": ["The hull is built from a list of measured and predicted phases of these elements, in the same method. Most of those were relaxed by a learned potential and then loosely by DFT, which in a few left the potential's cell as it was.", "The energies of the metals with a U, and of O₂, F₂ and Cl₂, each have a shift that is fitted to measured formation enthalpies.", "A label such as Ca1 counts that element's sites, in the structure's order.", "Our list of phases has no other structure of this formula, so none was compared.", "The relaxed crystal is itself among the listed phases, one from the Materials Project.", "r²SCAN binds monovalent Cu in oxides too weakly against divalent Cu and the metal, by about 0.1 eV for each Cu atom in our test against measurement. So it makes Cu₂O unstable against CuO and Cu, though the real one is stable.", "r²SCAN+U can choose the wrong magnetic order, or give one to a crystal that really has none."], "caution": "Some of these results are doubtful; see the notes after them.", "values": {"formation_energy_eV_per_atom": -2.549, "energy_above_hull_meV_per_atom": 0, "band_gap_eV": 1.32, "gap_is_direct": false, "least_direct_gap_eV": 1.53, "density_g_per_cm3": 3.58, "volume_Å3_per_atom": 12.25, "magnetic_order": "ferrimagnetic", "kind_of_order_is_decided_in_this_method": false, "net_moment_μB_per_formula_unit": 2.0, "dimensions_of_bonding": 3, "is_polar": true, "nearest_neighbours_Å": {"P–O": 1.51, "Cu–O": 1.89, "Ni–O": 2.0, "Ca–O": 2.29}, "neighbours": {"Ca1": "8 O at 2.30 to 2.84 Å [1 more O at 3.28 Å]", "Ca2": "6 O at 2.29 to 2.44 Å [CaO₆ octahedron, angles 71 to 112°; 1 more O at 3.22 Å]", "Ca3": "9 O at 2.30 to 3.03 Å", "Cu1": "5 O at 1.89 to 2.21 Å [distorted CuO₅ trigonal bipyramid; 1 more O at 2.81 Å]", "Cu2": "4 O (2 at 1.91, 1 at 1.96 and 1 at 1.98 Å) [CuO₄ square, angles 84 to 96°]", "Ni": "6 O (5 at 2.00 to 2.14 and 1 at 2.52 Å)", "P1, P2, P3 and P4": "4 O at 1.51 to 1.58 Å", "O1, O8 and O16": "1 P at 1.51 Å and 2 Ca (1 at 2.30 and 1 at 2.70 to 2.82 Å)", "O2, O3 and O12": "1 P at 1.53 to 1.55 Å, 1 Cu at 1.95 to 2.00 Å (P–O–Cu 117 to 131°) and 1 Ca at 2.32 to 2.56 Å", "O4": "1 P at 1.54 Å, 1 Cu at 2.21 Å and 2 Ca at 2.39 and 2.54 Å", "O5": "1 P at 1.56 Å, 1 Cu at 1.98 Å (P–O–Cu 126°), 1 Ca at 2.41 Å and 1 Ni at 2.52 Å", "O6": "1 P at 1.56 Å, 1 Cu at 1.89 Å (P–O–Cu 140°) and 2 Ca at 2.36 and 3.03 Å", "O7": "1 P at 1.58 Å, 1 Cu at 1.91 Å (P–O–Cu 121°), 1 Ni at 2.14 Å and 1 Ca at 2.51 Å", "O9": "1 P at 1.51 Å and 1 Ca at 2.32 Å", "O10": "1 P at 1.58 Å, 2 Cu at 1.91 and 2.06 Å and 1 Ca at 2.60 Å", "O11": "1 P at 1.56 Å, 1 Ni at 2.01 Å (P–O–Ni 131°) and 2 Ca at 2.40 and 2.84 Å", "O13": "1 P at 1.57 Å, 1 Ni at 2.08 Å (P–O–Ni 119°) and 2 Ca at 2.44 and 2.54 Å", "O14 and O15": "1 P at 1.53 to 1.55 Å, 1 Ni at 2.00 to 2.02 Å (P–O–Ni 122 to 131°) and 1 Ca at 2.29 to 2.45 Å"}, "shortest_distances_of_other_pairs_Å": {"Ca–P": 3.16, "Ca–Cu": 3.26, "Cu–Ni": 3.29, "Ca–Ni": 3.31, "Cu–Cu": 3.39, "Ca–Ca": 3.94}, "lowest_mixture_of_other_formulas": [{"formula": "Ca3Cu3(PO4)4", "space_group": "P2_1/c", "share_of_atoms": 0.667, "formation_energy_eV_per_atom": -2.513, "structure_is_from": "the Materials Project"}, {"formula": "Ca3(PO4)2", "space_group": "R3", "share_of_atoms": 0.167, "formation_energy_eV_per_atom": -3.229, "structure_is_from": "the Materials Project"}, {"formula": "Ni3(PO4)2", "space_group": "P2_1/c", "share_of_atoms": 0.167, "formation_energy_eV_per_atom": -1.996, "structure_is_from": "the Materials Project"}], "energy_above_that_mixture_meV_per_atom": -2}, "structure": {"cell": {"a": 8.838, "b": 4.894, "c": 14.774, "beta": 94.4}, "sites": [["Ca", "2a", 0.2163, 0, 0.0169], ["Ca", "2a", 0.2536, 0.9761, 0.7496], ["Ca", "2a", 0.2887, 0.934, 0.486], ["Cu", "2a", 0.0721, 0.4439, 0.3696], ["Cu", "2a", 0.2522, 0.964, 0.2518], ["Ni", "2a", 0.4178, 0.512, 0.1273], ["P", "2a", 0.0943, 0.4484, 0.1563], ["P", "2a", 0.1279, 0.4633, 0.5892], ["P", "2a", 0.3728, 0.5055, 0.9063], ["P", "2a", 0.405, 0.4816, 0.3451], ["O", "2a", -0.0019, 0.3746, 0.0712], ["O", "2a", 0.0057, 0.4188, 0.241], ["O", "2a", 0.0372, 0.0502, 0.3967], ["O", "2a", 0.1437, 0.1546, 0.6091], ["O", "2a", 0.1672, 0.7366, 0.1494], ["O", "2a", 0.1619, 0.509, 0.4882], ["O", "2a", 0.237, 0.2541, 0.1649], ["O", "2a", 0.2457, 0.635, 0.6427], ["O", "2a", 0.2629, 0.3721, 0.8367], ["O", "2a", 0.2568, 0.6636, 0.3342], ["O", "2a", 0.3172, 0.451, 0.0023], ["O", "2a", 0.3504, 0.1815, 0.351], ["O", "2a", 0.3768, 0.8233, 0.8939], ["O", "2a", 0.463, 0.8998, 0.0973], ["O", "2a", 0.4902, 0.5308, 0.2602], ["O", "2a", 0.493, 0.5699, 0.4318]], "relaxed_in": "r²SCAN+U (U = 2.4 eV on Ni)", "before_relaxation": {"source": "a calculated one from the Materials Project", "space_group": "P2_1", "cell": {"a": 9.017, "b": 4.943, "c": 14.877, "beta": 94.43}, "sites": [["Ca", "2a", 0.2119, 0, 0.0152], ["Ca", "2a", 0.2494, 0.9647, 0.7491], ["Ca", "2a", 0.2877, 0.9295, 0.4844], ["Cu", "2a", 0.0768, 0.4344, 0.3714], ["Cu", "2a", 0.2508, 0.9643, 0.2506], ["Ni", "2a", 0.4294, 0.4926, 0.1283], ["P", "2a", 0.0944, 0.4495, 0.1566], ["P", "2a", 0.1259, 0.4456, 0.5912], ["P", "2a", 0.3739, 0.4818, 0.9082], ["P", "2a", 0.4064, 0.4762, 0.3441], ["O", "2a", 0.0022, 0.369, 0.0702], ["O", "2a", 0.0068, 0.4117, 0.2411], ["O", "2a", 0.0377, 0.0372, 0.3988], ["O", "2a", 0.1374, 0.1336, 0.6081], ["O", "2a", 0.1569, 0.7443, 0.149], ["O", "2a", 0.1696, 0.4964, 0.4916], ["O", "2a", 0.2378, 0.2616, 0.1655], ["O", "2a", 0.2398, 0.6026, 0.6513], ["O", "2a", 0.2603, 0.3276, 0.8471], ["O", "2a", 0.261, 0.6635, 0.3342], ["O", "2a", 0.3299, 0.4327, 0.0071], ["O", "2a", 0.3463, 0.1804, 0.3511], ["O", "2a", 0.3678, 0.7971, 0.8914], ["O", "2a", 0.463, 0.8881, 0.1013], ["O", "2a", 0.4937, 0.516, 0.2601], ["O", "2a", 0.4968, 0.5589, 0.4306]]}}, "notes_on_the_results": {"notes": ["DFT reaches this structure both by itself and after a learned potential has taken the relaxation's first steps. No distortion of lower symmetry was looked for, except any that an order of spins or orbitals brings, so the crystal may be unstable against one.", "Through its 8 O, Ca1 shares a face with 1 Ni, edges with 1 Cu, 1 Ni and 2 P, and corners with 5 Ca, 1 Ni and 4 P. Through its 6 O, Ca2 shares edges with 1 Ca, 1 Cu and 1 Ni, and corners with 1 Ca (Ca–O–Ca 107°) and 6 P. Through its 9 O, Ca3 shares edges with 1 Ca, 3 Cu and 3 P, and corners with 4 Ca, 1 Cu and 3 P. Through its 5 O, Cu1 shares edges with 3 Ca, and corners with 1 Ca, 1 Cu (Cu–O–Cu 126°) and 5 P. Through its 4 O, Cu2 shares edges with 2 Ca, and corners with 1 Cu (Cu–O–Cu 126°), 2 Ni and 4 P. Through its 6 O, Ni shares a face with 1 Ca, edges with 2 Ca and 1 P, and corners with 1 Ca, 2 Cu and 4 P. Through its 4 O, each P shares edges with 1 to 2 Ca and 0 to 1 Ni, and corners with 3 to 4 Ca, 0 to 3 Cu and 0 to 3 Ni.", "The formation energy is relative to fcc Ca, fcc Cu, Ni's fitted energy, black P (measured enthalpies usually start from red P or else from white P, which lies higher) and O₂'s fitted energy.", "The magnetic order is undecided, since the lowest states are too close to rank with confidence.", "Occupations of the d shells' natural orbitals, out of 1 for each spin, with U = 2.4 eV on Ni: Ni, majority 1.00 × 4, 0.99 and minority 1.00 × 3, 0.14, 0.10.", "The band gap runs from the top of the valence bands at the zone-boundary point k = (0, 0.5, 0) in the minority spin to the bottom of the conduction bands at the zone-boundary point k = (0.5, 0.5, −0.5) in the other. The least direct gap within one spin lies at the zone-boundary point k = (0.5, 0.5, 0). Here k is in the reciprocal axes of the conventional cell.", "The crystal has moments on Cu, which has no U, and in our tests on such compounds the gap in r²SCAN+U was typically a third of HSE06's."]}, "run_times": {"relaxation_and_ground_state": ["The learned potential PET-OMat, first guess at the structure, which DFT may not use (52 atoms): 15 s on 4 vCPUs (Intel Xeon).", "r²SCAN+U single point, 55 runs: from 12 s (52 atoms, 16 k-points, light settings) to 78 s (52 atoms, 60 k-points, spin-polarised) on 16 vCPUs (AMD EPYC), summing to 34 min.", "r²SCAN+U relaxation, 2 runs (52 atoms, spin-polarised, 6 steps): 53 s (12 k-points) and 55 s (16 k-points) on 16 vCPUs (AMD EPYC).", "r²SCAN+U single point with band energies, 2 runs (52 atoms, 60 k-points, spin-polarised): 2.7 min (bands at 57 k-points) and 2.8 min (bands at 55 k-points) on 16 vCPUs (AMD EPYC).", "Together these used 11 vCPU-hours."]}}